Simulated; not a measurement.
{"formula": "TbB12", "space_group": "Fm-3m", "property": "electric field gradients and quadrupole couplings", "method": {"name": "r²SCAN", "program": "our DFT code", "known_error": "In our tests on 74 crystals, 83 quadrupole couplings of various elements lay typically 10% from the measured ones, and within 25% four times in five, though small ones can be far off."}, "notes": ["The gradients are for atoms at rest. Vzz is the tensor's principal value of largest size. A coupling is the size of eQVzz/h, for the isotope's tabulated quadrupole moment Q (Stone, IAEA, INDC(NDS)-0833, 2021).", "In our tests on five metals of lanthanides with 4f in the core, each relaxed in both codes, our DFT code's and VASP's gradients at atoms other than the lanthanide and Pt differed by up to a quarter, and small ones and their asymmetries by more.", "Any hyperfine field from the 4f moments of Tb is left out.", "The remaining notes are on the crystal's structure and ground state.", "Tb is calculated as trivalent, with its 4f electrons held in the core, so their moment and levels are left out. Its PAW file is pslibrary's, regenerated with an added f projector that was set by agreement with VASP."], "caution": "Some of these results are doubtful; see the notes after them.", "structure": {"cell": {"a": 7.497}, "sites": [["Tb", "4a", 0, 0, 0], ["B", "48i", 0.5, 0.1688, 0.1688]], "relaxed_in": "r²SCAN", "starting_structure": "a calculated one from the Materials Project"}, "values": {"sites": {"Tb": {"Vzz_1e21_V_per_m2": 0.0}, "B": {"Vzz_1e21_V_per_m2": 1.12, "asymmetry": 0.91, "Vzz_axis": "along ⟨110⟩", "isotope": "11B", "quadrupole_coupling_size_MHz": 1.1, "highest_NQR_line_MHz": 0.62}}}, "ground_state": {"method": "r²SCAN", "program": "our DFT code", "energy_above_hull_meV_per_atom": 0, "magnetic_order_without_4f_moments": "none"}, "notes_on_the_results": {"notes": ["By Löwdin's projections, B's p orbital along the axis of Vzz holds 0.72 electrons, and the two across it 0.82 each on average. These counts move charge from anions to cations, so they compare only between sites with like neighbours, and to about 0.03 electron. In our tests an imbalance of under 0.2 electron followed the gradient poorly.", "Where the asymmetry is near 1, Vzz's sign and axis say little."]}, "run_times": {"this_property": ["Our DFT code, r²SCAN single point with electric field gradients, 2 runs (13 atoms): 4 s (1,024 k-points) and 5 s (12×12×12 k-mesh) on 4 vCPUs (AMD EPYC).", "Our DFT code, r²SCAN single point (13 atoms, 1,024 k-points): 5 s on 4 vCPUs (AMD EPYC).", "Together these used 56 vCPU-seconds."]}}